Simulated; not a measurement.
{"formula": "Bi2MnTiO6", "space_group": "Pm", "property": "magnetic ordering temperature, exchange couplings and magnons", "method": {"name": "r²SCAN+U (U = 1.7 eV on Mn and 1.4 eV on Ti) fit to collinear orders' energies, with a classical Monte Carlo", "program": "The DFT code and UppASD 6.0.2", "known_error": "On oxides and fluorides with a U it was mostly too low, and came within a quarter of the measured ordering temperature for 7 of 9 in our first test but only 1 of 11 in a second, where it gave 0.1 to 2 times the measured one, and it was far too high for a ferromagnetic iodide."}, "notes": ["The couplings are from the energies of collinear orders, with the relaxed crystal held. 26 runs were made, in cells of up to 40 atoms. The k-meshes have 18 to 40 points.", "The magnons are from linear spin-wave theory without anisotropy.", "The Curie–Weiss temperature is much rougher than an ordering temperature, and can have the wrong sign where couplings compete.", "A coupling's neighbours are the number of such pairs that an atom of its first site has, on average.", "With the same couplings, quantum spins S would have mean-field and Curie–Weiss temperatures (S + 1)/S times as large as these classical ones.", "With a U the couplings and magnons may still be too strong. Classical spins order too low, which can hide that in the temperature.", "The values leave out spin–orbit coupling.", "The remaining notes are on the crystal's structure and ground state.", "In our tests on oxides, the gap in r²SCAN with a U missed measured ones by 0.5 eV on average, and was about as often too wide as too narrow.", "With spin–orbit coupling a gap in r²SCAN+U is usually too narrow, so it needn't be nearer the real one than the gap without.", "r²SCAN+U can choose the wrong magnetic order, or give one to a crystal that really has none."], "values": {"neel_temperature_K": 8.0, "mean_field_temperature_K": 12, "curie_weiss_temperature_K": -9.1, "model_keeps_the_order": true, "magnon_bandwidth_meV": 1.4, "fastest_magnon_speed_km_per_s": 0.7, "slowest_magnon_speed_km_per_s": 0.34, "mean_spins_with_what_they_induce_μB": {"Mn": 5.0}, "chief_couplings": [{"pair": "Mn–Mn", "distance_Å": 4.91, "neighbours": 2, "spins": "opposed", "J_meV": -0.95}, {"pair": "Mn–Mn", "distance_Å": 5.43, "neighbours": 2, "spins": "opposed", "J_meV": -0.36}, {"pair": "Mn–Mn", "distance_Å": 5.43, "neighbours": 2, "spins": "opposed", "J_meV": -0.07}, {"pair": "Mn–Mn", "distance_Å": 7.14, "neighbours": 2, "spins": "parallel", "J_meV": 0.03}, {"pair": "Mn–Mn", "distance_Å": 7.32, "neighbours": 4, "spins": "parallel", "J_meV": 0.03}, {"pair": "Mn–Mn", "distance_Å": 7.49, "neighbours": 2, "spins": "parallel", "J_meV": -0.02}, {"pair": "Mn–Mn", "distance_Å": 7.68, "neighbours": 4, "spins": "parallel", "J_meV": 0.06}, {"pair": "Mn–Mn", "distance_Å": 9.25, "neighbours": 4, "spins": "opposed", "J_meV": 0.01}]}, "structure": {"cell": {"a": 4.911, "b": 5.429, "c": 5.43, "beta": 92.76}, "sites": [["Bi", "1a", 0, 0, 0], ["Bi", "1b", 0.0248, 0.5, 0.5374], ["Mn", "1a", 0.4445, 0, 0.5689], ["Ti", "1b", 0.4206, 0.5, 0.0874], ["O", "1a", 0.8473, 0, 0.6255], ["O", "1b", 0.7814, 0.5, 0.1084], ["O", "2c", 0.2894, 0.2669, 0.3243], ["O", "2c", 0.2864, 0.2593, 0.8407]], "relaxed_in": "r²SCAN+U (U = 1.7 eV on Mn and 1.4 eV on Ti)", "starting_structure": "a calculated one from the Alexandria database"}, "ground_state": {"method": "r²SCAN+U", "program": "dft", "energy_above_hull_meV_per_atom": 37, "magnetic_order": "antiferromagnetic"}, "notes_on_the_results": {"notes": ["They are fitted to E = −Σ J e·e over pairs of unit vectors, so a positive J favours parallel spins. There are 9 couplings, out to 9.3 Å, which take in those of longer bonds. Of the couplings, 1 is too small to tell from none, and taken as none. The fit misses the energies by 0.01 meV per spin, where those energies span 2.9 meV per spin.", "All of one atom's couplings add up to: Mn +3.12 meV. In such a sum each counts as positive where it favours this order. In the model, parallel spins lie 2.7 meV per spin above this order, with the structure held.", "In the model this order is stable against every small turn, so no spiral, canting or other order lies lower."]}, "run_times": {"this_property": ["r²SCAN+U single point, 14 runs (20 atoms, spin-polarised): from 32 s (30 k-points) to 84 s (36 k-points) on 4 vCPUs (Intel Xeon), summing to 12 min.", "r²SCAN+U single point, 12 runs (40 atoms, spin-polarised): from 12 s to 38 s (both of those: 18 k-points) on 16 vCPUs (Intel Xeon), summing to 4.8 min.", "UppASD, classical Heisenberg Monte Carlo temperature scan with the model's ground state and spin waves (2 spins and 22 couplings per cell, supercells of some thousands of spins): 20 s on 16 vCPUs (AMD EPYC).", "Together these used 2.2 vCPU-hours."]}}